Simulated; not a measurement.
{"formula": "As2S3", "space_group": "P2_1/c", "property": "the elastic constants, and the bulk, shear and Young's moduli, in a hybrid", "method": {"name": "small strains in a hybrid, starting from the crystal as relaxed in HSEsol", "program": "dft", "run_in": "HSEsol", "as_run": ["The DFT code strained the relaxed crystal in HSEsol. Its stresses are corrected for a coarse k-mesh by runs of r²SCAN."], "by_quantity": ["bulk modulus: HSEsol, Hill's mean"], "in_general": "The crystal is strained slightly along each independent direction, in the hybrid that relaxed it and its own magnetic order. Each cell's atoms are relaxed on a coarse k-mesh, and r²SCAN's change of stress on a fine one corrects for that, except in a magnetic or correlated insulator, or where a strain nearly closes r²SCAN's gap. The moduli are Hill's means at 0 K. The DFT code relaxes the crystal and each strained cell's atoms, and gives the stresses. Our own scripts combine them and fit the constants."}, "notes": ["The DFT code strained the relaxed crystal in HSEsol. Its stresses are corrected for a coarse k-mesh by runs of r²SCAN."], "caution": "Some of these results are doubtful; see the notes after them.", "structure": {"cell": {"a": 4.272, "b": 9.764, "c": 12.066, "beta": 110.28}, "sites": [["As", "4e", 0.0915, 0.3088, 0.235], ["As", "4e", 0.3713, 0.1779, 0.0157], ["S", "4e", 0.0616, 0.7116, 0.1206], ["S", "4e", 0.1592, 0.1073, 0.1545], ["S", "4e", 0.3963, 0.6255, 0.9006]], "relaxed_in": "HSEsol", "starting_structure": "a measured one from the Crystallography Open Database"}, "values": {"bulk_modulus_in_GPa": 15, "shear_modulus_in_GPa": 11, "Young's_modulus_in_GPa": 26}, "notes_on_the_results": {"notes": ["Elastic constants in GPa (atoms relaxed under strains of about 1%, x along a and y in the plane of a and b): C₁₁ = 19.2, C₁₂ = 0.7, C₁₃ = 19.9, C₂₂ = 15.9, C₂₃ = 10.3, C₃₃ = 103, C₄₄ = 9.1, C₅₅ = 26.9, C₆₆ = 2.9, C₁₅ = −1.2, C₂₅ = 1.6, C₃₅ = 0.0, C₄₆ = 1.3.", "A polycrystal, by Hill's mean: bulk modulus 15.5 GPa, shear modulus 10.9 GPa, Young's modulus 26.4 GPa, Poisson's ratio 0.22. The crystal is so anisotropic that the mean is only a rough guide, since Reuss's and Voigt's bounds put the bulk modulus between 8.7 and 22.2 GPa and the shear modulus between 6.8 and 15.0 GPa.", "Held at the hybrid's lattice and not its own, and with its atoms relaxed, r²SCAN gives a bulk modulus of 21.9 GPa and a shear modulus of 12.7 GPa."]}, "run_times": {"this_calculation": ["r²SCAN relaxation in a fixed cell for the elastic constants, 9 runs (20 atoms, 40 k-points): from 39 s (7 steps) to 1.7 min (8 steps) on 16 vCPUs, summing to 11 min.", "HSEsol relaxation in a fixed cell for the elastic constants, 8 runs (20 atoms, 12 k-points): from 3.8 min (3 steps) to 9.8 min (5 steps) on 16 vCPUs, summing to 52 min.", "r²SCAN single point for the elastic constants, 12 runs (20 atoms): from 7 s (12 k-points) to 13 s (40 k-points) on 4 vCPUs (AMD EPYC), summing to 1.8 min.", "r²SCAN single point for the elastic constants, 4 runs (20 atoms, 40 k-points): 5 to 10 s each on 16 vCPUs, summing to 27 s.", "Together these used 17 vCPU-hours."]}}